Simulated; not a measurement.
{"property": "how strain changes a point defect's energies", "host": "fcc Au", "formula": "Au", "defect": "Be on a site of Au", "symbol": "Be_Au", "method": "Plane-wave PAW DFT, in a supercell of 108 sites with 6×6×6 k-points, Methfessel–Paxton smearing of 0.2 eV and the defect's own symmetry, at 0 K and without vibrations, dispersion or spin–orbit coupling. It started on that site and was rattled and relaxed, and no other site was searched. PBEsol relaxed the atoms to 0.005 eV/Å without strain, and to 0.01 at each strain of the series. r²SCAN and RPBE each moved the atoms again, without strain. Each method has its own lattice and elastic constants, and its cutoff's middle is 390 eV in PBEsol, 450 eV in r²SCAN and 390 eV in RPBE. Each relaxed cell was searched for lower electronic states of that symmetry. A strained one starts from the unstrained structure and magnetic order, so another form may come lower under strain. Dipoles come from the stress less the perfect supercell's, averaged over the defect's own symmetry.", "known_error": "On about 4×4×4 k-points the main method (PBEsol, or RPBE in Fe, Co and Ni) missed 63 measured volumes of solutes and vacancies in elemental metals by just over 25% of their mean size on average, with every clear sign right, which narrowly fails a mark that was set beforehand. It was worst in iron and for both vacancies that were checked, whose contractions came out about twice the measured ones. No compound was checked. The series' departures from straight lines depend on the k-mesh, and are unsure.", "definitions": "Strain and stress are positive in tension. The conventional cell's a lies along x and its b in the plane of x and y, and tensors are listed as xx, yy, zz, yz, xz and xy. The elastic dipole is minus the formation energy's slope in the strain, with the atoms' chemical potentials fixed. The relaxation volume is that energy's slope in the pressure, where 1 Å³ is 6.24 meV/GPa. It's the crystal's change of volume at a fixed number of sites. An atom's listed neighbours are only its nearest, and may leave out bonds that are over about a tenth longer. Under biaxial strain the crystal is a film on the named plane with a free face, and under uniaxial stress a bar along the named direction with free sides, both by linear elasticity. Slopes are for the printed orientation under each equivalent plane or direction. The series takes at each sign the one that lowers the energy most, as if the defect could turn.", "notes": ["At a biaxial strain of -2% in PBEsol, the defect may have changed its form, as an atom moved 0.39 Å."], "host_crystal": {"space_group": "Fm-3m", "a_b_c_Å": {"PBEsol": [4.083, 4.083, 4.083], "r²SCAN": [4.124, 4.124, 4.124], "RPBE": [4.198, 4.198, 4.198]}, "volume_per_atom_Å3": {"PBEsol": 17.01, "r²SCAN": 17.54, "RPBE": 18.5}, "bulk_modulus_GPa": {"PBEsol": 175, "r²SCAN": 154, "RPBE": 121}, "elastic_constants_in_PBEsol_GPa": {"C11": 193, "C12": 166, "C44": 34}}, "structure_in_PBEsol": {"point_group_within_0.04_Å": "4mm", "in_words": "One Be has 4 Au at 2.54 Å and 4 Au at 2.82 Å, and lies 0.45 Å from a site of Au, which in the perfect crystal has 12 neighbours at a mean 2.89 Å.", "nearest_atoms_Å": ["Be 0.00 0.00 0.00", "Au 2.00 1.56 0.00", "Au -2.00 1.56 0.00", "Au 0.00 1.56 2.00", "Au 0.00 1.56 -2.00", "Au 1.97 -0.46 1.97", "Au 1.97 -0.46 -1.97", "Au -1.97 -0.46 1.97", "Au -1.97 -0.46 -1.97"]}, "Bader_charges_and_volumes_in_PBEsol": "Be +1.41 e and 4.3 Å³", "elastic_dipole_eV": {"PBEsol": [-5.8, -4.9, -5.8, 0.0, 0.0, 0.0], "r²SCAN": [-4.7, -2.9, -4.7, 0.0, 0.0, 0.0], "RPBE": [-4.1, -2.4, -4.1, 0.0, 0.0, 0.0]}, "relaxation_volume_Å3": {"PBEsol": -5.1, "r²SCAN": -4.3, "RPBE": -4.6}, "slopes_of_the_formation_energy": {"meV_per_%_of_biaxial_strain": {"(1 1 1), (1 -1 -1), (1 1 -1), (1 -1 1)": {"PBEsol": 34, "r²SCAN": 22, "RPBE": 20}}, "meV_per_%_of_strain_under_uniaxial_stress": {"[1 0 0], [0 0 1]": {"PBEsol": 9, "r²SCAN": 12, "RPBE": 11}, "[0 1 0]": {"PBEsol": -5, "r²SCAN": -15, "RPBE": -14}}}, "agreement_of_the_methods": "Each of the defect's volumes and slopes has 3 methods. Of the 4 that aren't close to zero, they agree on every sign, and their range is a median 33% of the largest size.", "series_in_PBEsol": {"hydrostatic_pressure": {"volume_change_%": [-1.5, 0.0, 1.5], "pressure_GPa": [2.75, 0.0, -2.5], "defect": {"change_in_formation_energy_meV": [-90, 0, 76], "mean_distance_from_Be_to_its_8_nearest_Au_Å": [2.694, 2.681, 2.674]}}, "biaxial_strain_on_(1 1 1)_unless_another_is_named": {"strain_%": [-2.0, -1.0, 0.0, 1.0, 2.0], "stress_GPa": [-4.1, -1.83, 0.0, 1.45, 2.59], "volume_change_per_unit_strain": 0.62, "defect": {"change_in_formation_energy_meV": [-134, -60, 0, 11, 12], "mean_distance_from_Be_to_its_8_nearest_Au_Å": [2.747, 2.7, 2.681, 2.681, 2.684]}}, "uniaxial_stress_along_[1 0 0]_unless_another_is_named": {"strain_%": [-1.0, 0.0, 1.0], "stress_GPa": [-0.35, 0.0, 0.42], "volume_change_per_unit_strain": 0.07, "defect": {"direction": ["[1 0 0]", null, "[0 1 0]"], "change_in_formation_energy_meV": [-13, 0, -11], "mean_distance_from_Be_to_its_8_nearest_Au_Å": [2.675, 2.681, 2.658]}}}, "run_times": ["PBEsol relaxation, in the DFT code (108 atoms): 157 s on 32 vCPUs (AMD EPYC).", "PBEsol relaxation and search for lower states of the perfect supercell, in the DFT code (108 atoms): 96 s on 32 vCPUs (Intel Xeon).", "PBEsol relaxation and search for lower states, in the DFT code (108 atoms): 449 s on 32 vCPUs (AMD EPYC).", "PBEsol relaxations and searches for lower states under strain of the perfect supercell, in the DFT code, 4 runs (108 atoms): 174 to 859 s each on 32 vCPUs (AMD EPYC).", "PBEsol relaxations and searches for lower states under strain, in the DFT code, 3 runs (108 atoms): 699 to 4,317 s each on 32 vCPUs (AMD EPYC).", "PBEsol relaxations and searches for lower states under strain, in the DFT code, in which at least one calculation stopped for want of memory, 2 runs (108 atoms): 529 to 2,080 s each on 32 vCPUs (AMD EPYC, Intel Xeon).", "r²SCAN relaxation and search for lower states of the perfect supercell, in the DFT code (108 atoms): 199 s on 32 vCPUs (AMD EPYC).", "r²SCAN relaxation and search for lower states, in the DFT code (108 atoms): 873 s on 32 vCPUs (AMD EPYC 9755).", "RPBE relaxation and search for lower states of the perfect supercell, in the DFT code (108 atoms): 80 s on 32 vCPUs (AMD EPYC).", "RPBE relaxation and search for lower states, in the DFT code (108 atoms): 503 s on 32 vCPUs (AMD EPYC 9755)."]}